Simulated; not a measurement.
{"formula": "AgRhO2", "space_group": "R-3m", "property": "point defect", "of": {"defect": "Ag vacancy"}, "method": {"name": "r²SCAN supercell at one k-point, searched from several starting structures in PBEsol, corrected for its size, and set against HSE06's band edges", "program": "VASP 6.6.1, with our DFT code for the band edges and the permittivity, and pydefect 0.10.1 for the correction", "known_error": "This sort of defect wasn't checked systematically, but donors' levels deeper than 0.1 eV were 0.4 eV from measured ones on average, and anion vacancies' 0.6 eV; formation energies were 0.5 eV off for Schottky and Frenkel pairs, nearly all in halides, and a like calculation of neutral oxygen vacancies was 0.8 eV off."}, "notes": ["Charges from +1 to −1 were calculated, in a supercell of 72 atoms whose images lie 9.9 Å apart. There, at one mean-value k-point, away from Γ, VASP relaxed eight defect structures with PBEsol, and then, with r²SCAN, the best at each charge that the defect held. A relaxation stops, often at its first step in the second functional, once it is predicted to gain under 4 meV more in the first or 8 meV in the second, and that gain is counted. One that runs out of steps may have up to 50 meV left. The size correction (after Kumagai and Oba) uses a static permittivity of 11.8 to 12.4 by axis.", "This method has missed carriers that trap themselves on low-spin Co in its oxides, so it may miss one on Rh here, and a level near a band edge may in truth be deeper.", "The remaining notes are on the crystal's structure and ground state.", "r²SCAN puts Cu's and Ag's filled d levels too high, so such a compound's gap is typically 0.8 to 1.5 eV too narrow, and can close."], "caution": "Some of these results are doubtful; see the notes after them.", "values": {"host_band_gap_eV": 2.11, "stable_charges": [0, -1], "further_charges_may_be_stable": true, "transition_levels": [{"charges": "0/-1", "above_valence_band_eV": null, "below_conduction_band_eV": null}], "formation_energy_with_fermi_level_at_valence_band_top_eV": {"0": null, "-1": 1.86}, "formation_energy_with_fermi_level_in_mid_gap_eV": 0.8, "growth_for_these_energies": {"favours_the_defect": "most", "chemical_potentials_from_elements_at_0_K_eV": {"Ag": -0.01}, "in_equilibrium_with": ["solid RhO₂ from the Materials Project"]}, "opposite_growth": {"chemical_potentials_from_elements_at_0_K_eV": {"Ag": 0.0}, "in_equilibrium_with": ["elemental Ag"], "adds_to_formation_energy_eV": 0.01}, "unpaired_electrons": {"0": 1, "-1": 0}}, "structure": {"cell": {"a": 3.075, "c": 18.684}, "sites": [["Ag", "3a", 0, 0, 0], ["Rh", "3b", 0, 0, 0.5], ["O", "6c", 0, 0, 0.1126]], "relaxed_in": "r²SCAN", "starting_structure": "a calculated one from the Materials Project"}, "ground_state": {"method": "r²SCAN", "program": "our DFT code", "energy_above_hull_meV_per_atom": 0, "magnetic_order": "none"}, "notes_on_the_results": {"notes": ["Aligned by the mean electrostatic potential, HSE06's valence-band top lies 0.87 eV below r²SCAN's, and its conduction-band bottom 0.42 eV above r²SCAN's, whose gap is 0.82 eV with the supercell's settings. Unless it is said below, a deep level stays put while those edges move, so its depth changes by that edge's shift.", "At a charge of 0 the hole has a wide orbital made of the band's own states, so that hole's energy is counted from the valence-band top, and moves with it from r²SCAN to HSE06. It isn't clear whether one of its orbitals shifts with a band edge from r²SCAN to HSE06, which leaves its acceptor level (between 0.20 and 1.07 eV above the valence-band top) unsettled.", "At a charge of −1, its 2 nearest O (at first 2.10 Å away) move by under 0.05 Å on average. At a charge of 0, with one unpaired electron and 68% of the atoms' spin on six Rh and two O, its 2 nearest O (at first 2.10 Å away) move about 0.05 Å outwards.", "At a charge of 0 the defect can capture an electron from the conduction-band bottom, which frees 1.90 eV. Its luminescence isn't settled, since its level (0/−1) turns on whether one of its orbitals moves with a band edge, which is in doubt, so these numbers are only for information. The atoms then move, by 0.5 amu^½ Å in mass-weighted distance, and give 0.08 eV to phonons, so the emission peaks at 1.82 eV. Of that relaxation, 0.02 eV is the correction for the cell's size, mostly for the ions' polarisation beyond it. The motion and its forces are only those within the cell. They relax too little within the cell for the phonons' energy to be told from noise, but by a classical estimate the band is 0.15 eV wide at half its height at 300 K. As it came, that energy is 63 meV, for a Huang–Rhys factor of 1.3, which is only for information. The two states' parabolas cross 10.4 eV up, which is the classical barrier to capture without light. Any error in HSE06's gap passes into these energies.", "These numbers aren't settled, and are only for information. With the Fermi level at the valence-band top, the formation energy came out at 1.65 eV at a charge of 0. Counted from the valence-band top, the runs put the level (0/−1) at 0.20 eV.", "With the Fermi level at the valence-band top, the formation energy is 1.80 eV at a charge of +1. By these runs that charge is never stable, and in a larger cell the defect may not keep it.", "O₂ is taken as no richer than at 1000 K and 1 bar, and all else is at 0 K. With the Fermi level less than 0.25 eV below the conduction-band bottom its energy is below zero, so it would form until it had pushed the Fermi level back."]}, "run_times": {"this_property": ["Our DFT code, r²SCAN single point (4 atoms, 256 k-points): 4 s on 4 vCPUs (AMD EPYC).", "Our DFT code, HSE06 single point with band energies (4 atoms, 432 k-points, bands at 4 k-points): 52 s on 16 vCPUs (AMD EPYC).", "Our DFT code, r²SCAN single point with band energies (4 atoms, 432 k-points, bands at 4 k-points): 4 s on 4 vCPUs (AMD EPYC).", "Our DFT code, r²SCAN DFPT Γ-point phonons, permittivity and Born charges with their ground state (4 atoms, 400 k-points, further k-points of its own for the field's response): 33 s on 4 vCPUs (Intel Xeon).", "pydefect, finite-size charge corrections, 10 runs: 2 to 3 s each on 4 vCPUs (AMD EPYC), summing to 28 s.", "Its runs, timed or not, include those on the perfect crystal, and any on an element, but not those behind its hull of competing phases."]}}